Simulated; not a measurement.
{"formula": "Cu3Zn(OH)6Cl2", "space_group": "P-3m1", "property": "band gap", "method": {"name": "HSE06, without phonons or spin–orbit coupling", "program": "dft", "known_error": "In our tests on nine magnetic oxides of copper, HSE06's gap was always wider than the measured one, by 1.4 eV on average."}, "notes": ["The least direct gap is taken within one spin.", "HSE06's band edges were sought on its k-mesh, at points where the ground state's bands lie at or near their edges, and where its own levels pointed to a narrower gap. So a place that symmetry doesn't fix is usually taken from those bands, and is only rough.", "Excitations within a partly filled d shell can absorb light far below this gap.", "Coordinates of k are in the reciprocal axes of the conventional cell.", "The remaining notes are on the crystal's structure and ground state.", "r²SCAN+rVV10 can choose the wrong magnetic order, or give one to a crystal that really has none."], "caution": "The crystal's structure or ground state is in some doubt; see the notes after the results.", "values": {"band_gap_eV": 3.81, "gap_type": "between opposite spins", "valence_top_at": "Γ", "conduction_bottom_at": "M", "least_direct_gap_eV": 4.02, "least_direct_gap_at": "near k = (0, 0.49, 0.09)", "sizes_of_the_largest_moments_within_atomic_spheres_μB": {"Cu": 0.76}}, "structure": {"cell": {"a": 6.235, "c": 5.693}, "sites": [["Cu", "3e", 0.5, 0, 0], ["Zn", "1a", 0, 0, 0], ["O", "6i", 0.1769, 0.8231, 0.1566], ["H", "6i", 0.1979, 0.8021, 0.3232], ["Cl", "2d", "1/3", "2/3", 0.6292]], "relaxed_in": "r²SCAN+rVV10", "starting_structure": "a calculated one from the Open Quantum Materials Database"}, "ground_state": {"method": "r²SCAN+rVV10", "program": "dft", "energy_above_hull_meV_per_atom": 6, "band_gap_eV": 1.27, "magnetic_order": "ferromagnetic", "kind_of_order_is_decided_in_this_method": false}, "notes_on_the_results": {"notes": ["The valence top is in the majority spin, and the conduction bottom in the other.", "The remaining notes are on the crystal's structure and ground state.", "The crystal lies 6 meV per atom above another structure of this formula, a measured one (COD 9013943) in space group R-3m.", "The magnetic order is undecided, since the lowest states are too close to rank with confidence."]}, "run_times": {"this_property": ["HSE06 single point with band energies (18 atoms, 48 k-points, bands at 1 k-point, spin-polarised): 45 s on 16 vCPUs (AMD EPYC)."]}}